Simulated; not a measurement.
{"formula": "K2UCl6", "space_group": "P-1", "property": "band gap", "method": {"name": "HSE06, without phonons or spin–orbit coupling", "program": "dft", "known_error": "We have no test on such magnets, and in our tests on four magnetic dioxides of actinides HSE06 missed the measured gap by 0.3 eV on average."}, "notes": ["The least direct gap is taken within one spin.", "Spin–orbit coupling, which is left out, splits a partly filled f shell, and may change this gap markedly.", "Coordinates of k are in the reciprocal axes of the conventional cell.", "The remaining notes are on the crystal's structure and ground state.", "The ground state's moments on uranium are the spins alone, without the orbital moments that spin–orbit coupling brings. The real moments on uranium, and their order, may be quite different, or they may vanish.", "An order of f orbitals can distort a crystal far more here than it really does.", "r²SCAN+U can choose the wrong magnetic order, or give one to a crystal that really has none."], "caution": "The crystal's structure or ground state is in some doubt; see the notes after the results.", "structure": {"cell": {"a": 6.381, "b": 7.552, "c": 7.636, "alpha": 60.4, "beta": 65.81, "gamma": 80.97}, "sites": [["K", "2i", 0.1574, 0.6738, 0.6144], ["U", "1a", 0, 0, 0], ["Cl", "2i", 0.2235, 0.0738, 0.1815], ["Cl", "2i", 0.2289, 0.6789, 0.0012], ["Cl", "2i", 0.2805, 0.2538, 0.5935]], "relaxed_in": "r²SCAN+U (U = 1 eV on uranium)", "starting_structure": "a calculated one, made by putting other elements into a structure from the Materials Project or the Crystallography Open Database and relaxing it with the learned potential PET-OMat"}, "values": {"band_gap_eV": 3.24, "gap_type": "indirect, but nearly direct", "valence_top_at": "zone-boundary point k = (0.5, 0, 0.5)", "conduction_bottom_at": "zone-boundary point k = (0, 0.5, 0.5)", "least_direct_gap_eV": 3.25, "least_direct_gap_at": "zone-boundary point k = (0, 0.5, 0.5)", "band_gap_with_spin_orbit_eV": null, "sizes_of_the_largest_moments_within_atomic_spheres_μB": {"U": 1.87}}, "ground_state": {"method": "r²SCAN+U", "program": "dft", "energy_above_hull_meV_per_atom": 9, "band_gap_eV": 1.9, "band_gap_with_spin_orbit_eV": 1.63, "magnetic_order": "ferromagnetic", "kind_of_order_is_decided_in_this_method": false}, "notes_on_the_results": {"notes": ["Both edges belong to the majority spin.", "HSE06 with spin–orbit coupling isn't set up here for magnets. The change that the coupling makes in r²SCAN+U would leave a gap of 2.97 eV, but what it does to this partly filled shell there needn't hold in HSE06.", "The remaining notes are on the crystal's structure and ground state.", "The crystal's relaxation moved far from the starting structure.", "The crystal's relaxation began in space group C2/m with 9 atoms in the primitive cell, and didn't keep that symmetry.", "The crystal lies 9 meV per atom above another structure of this formula, one from Alexandria in space group P2_1/c.", "The magnetic order is undecided, since the lowest states are too close to rank with confidence."]}, "run_times": {"this_property": ["HSE06 single point with band energies, 2 runs (9 atoms, 36 k-points, bands at 8 k-points, spin-polarised): 17 min each on 16 vCPUs (Intel Xeon).", "PBEsol+U single point, 2 runs (9 atoms, 12 k-points, spin-polarised): 12 s to 1.7 min each on 4 vCPUs (Intel Xeon).", "PBEsol+U search for the lowest filling of the orbitals (9 atoms, 12 k-points, spin-polarised, light settings): 1.8 min on 4 vCPUs (Intel Xeon).", "Together these used 9.3 vCPU-hours."]}}